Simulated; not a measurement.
{"series": "A molecule breaks one of a surface atom's bonds (the etchant: HF; the proton's relay: HF; the surface: Si₀.₅Ge₀.₅(100), with OH on each dimer's Si and H on its Ge, on alternate sides of the row; the site: 4; the atom's end groups: (OH); the atom's bonds to the solid: 3; the kind of bond: one to the solid)", "what_changes": "the bond", "about": "These values are gathered from the members' own records, and the series may have further members that aren't given here. A pair of members is compared in the methods that have both. The methods disagree on it if two put it in opposite orders, each by more than any stated margin, and it's otherwise too close to tell if one is within that margin. Signs are counted likewise. A percentage is null where the mean size is within the margin. Agreement between methods doesn't show that they're right.", "quantities": [{"quantity": "the barrier from the lowest earlier minimum on the surface to the saddle, in eV", "methods_and_checks": [{"for": ["to *Ge (a back bond)"], "about": "Plane-wave PAW DFT on slabs in VASP 6.6.1, with no zero-point terms. A learned potential proposed the structures, r²SCAN+rVV10 converged them, and any other method is a single point on those. Where 17 saddles from the same search were set against experiments, mostly for small molecules on silicon and metals, r²SCAN+rVV10's energy from the gas was off by 0.38 eV on average (70% of their mean size), and too low in 16. Against seven measured activation energies of eliminations from silanes, halodisilanes and germanes in the gas, r²SCAN+rVV10 with zero-point terms was off by 0.18 eV on average (8%), and missed our mark on the changes between like reactions (0.28 eV off, or about 100% of their mean size). On those molecules ωB97M-V (7%) and CCSD(T) (5%) met our marks. The highest step of one atom's removal didn't predict the measured activation energies of eight whole etches of Si and SiO₂, and missed our mark. Three of those, all by halogens or their atoms, had a stage for which no path to a stable product was found, and the other five were off by 0.8 eV on average (about 80%). These checks, and any counts of repeated searches, are from calculations in our DFT code, another code. The quickest 26 of 28 steps that were searched afresh in both codes had the same sort of outcome, though in one a search found only a part of the path. Their r²SCAN+rVV10 barriers and other energies differed by a mean 0.018 eV (under 2%), and by at most 0.05 eV but for two reaction energies (0.13 and 0.28 eV), whose searches probably found different products. The other 2 weren't compared. RPBE has no dispersion term, so can put a state that dispersion binds, as it does a large adsorbed molecule, far too high. The methods' agreement is therefore also counted without it. A value “on a cluster” is a hybrid's on the slab, corrected to the named method on a cluster that is cut from it, and so isn't independent of that hybrid's."}, {"for": ["to *GeH (a dimer bond)"], "about": "Plane-wave PAW DFT on slabs in VASP 6.6.1, with no zero-point terms. A learned potential proposed the structures, r²SCAN+rVV10 converged them, and any other method is a single point on those. Where 17 saddles from the same search were set against experiments, mostly for small molecules on silicon and metals, r²SCAN+rVV10's energy from the gas was off by 0.38 eV on average (70% of their mean size), and too low in 16. Against seven measured activation energies of eliminations from silanes, halodisilanes and germanes in the gas, r²SCAN+rVV10 with zero-point terms was off by 0.18 eV on average (8%), and missed our mark on the changes between like reactions (0.28 eV off, or about 100% of their mean size). On those molecules ωB97M-V (7%) and CCSD(T) (5%) met our marks. The highest step of one atom's removal didn't predict the measured activation energies of eight whole etches of Si and SiO₂, and missed our mark. Three of those, all by halogens or their atoms, had a stage for which no path to a stable product was found, and the other five were off by 0.8 eV on average (about 80%). These checks, and any counts of repeated searches, are from calculations in our DFT code, another code. The quickest 26 of 28 steps that were searched afresh in both codes had the same sort of outcome, though in one a search found only a part of the path. Their r²SCAN+rVV10 barriers and other energies differed by a mean 0.018 eV (under 2%), and by at most 0.05 eV but for two reaction energies (0.13 and 0.28 eV), whose searches probably found different products. The other 2 weren't compared. RPBE has no dispersion term, so can put a state that dispersion binds, as it does a large adsorbed molecule, far too high. The methods' agreement is therefore also counted without it."}], "members": [{"member": "to *Ge (a back bond)", "note": "Its own record lists a doubt.", "r²SCAN+rVV10": 1.43, "HSE06-D3(BJ)": 1.67, "rev-vdW-DF2": 1.37, "RPBE": 1.56, "ωB97M-V on a cluster": 1.74}, {"member": "to *GeH (a dimer bond)", "note": "Its own record lists a doubt.", "r²SCAN+rVV10": 1.54, "HSE06-D3(BJ)": 1.71, "rev-vdW-DF2": 1.46, "RPBE": 1.42}], "agreement": {"margin": 0.03, "all methods but RPBE and ωB97M-V on a cluster": {"on_each_member's_sign": {"agree": 2, "disagree": 0}, "on_each_pair's_order": {"agree": 1, "disagree": 0}}, "all methods": {"on_each_member's_sign": {"agree": 2, "disagree": 0}, "on_each_pair's_order": {"agree": 0, "disagree": 1}}, "HSE06-D3(BJ) against r²SCAN+rVV10": {"on_each_member's_sign": {"agree": 2, "disagree": 0}, "on_each_pair's_order": {"agree": 1, "disagree": 0}, "mean_difference": 0.205, "mean_absolute_difference_as_percent_of_the_mean_size": 13.8, "mean_absolute_difference_in_changes_between_members_as_percent_of_their_mean_size": 63.6}, "rev-vdW-DF2 against r²SCAN+rVV10": {"on_each_member's_sign": {"agree": 2, "disagree": 0}, "on_each_pair's_order": {"agree": 1, "disagree": 0}, "mean_difference": -0.07, "mean_absolute_difference_as_percent_of_the_mean_size": 4.7, "mean_absolute_difference_in_changes_between_members_as_percent_of_their_mean_size": 18.2}, "RPBE against r²SCAN+rVV10": {"on_each_member's_sign": {"agree": 2, "disagree": 0}, "on_each_pair's_order": {"agree": 0, "disagree": 1}, "mean_difference": 0.005, "mean_absolute_difference_as_percent_of_the_mean_size": 8.4, "mean_absolute_difference_in_changes_between_members_as_percent_of_their_mean_size": 227.3}}}, {"quantity": "the largest rise on the whole way from the reactants to the products, any desorption included, in eV", "methods_and_checks": [{"for": ["to *Ge (a back bond)"], "about": "Plane-wave PAW DFT on slabs in VASP 6.6.1, with no zero-point terms. A learned potential proposed the structures, r²SCAN+rVV10 converged them, and any other method is a single point on those. Where 17 saddles from the same search were set against experiments, mostly for small molecules on silicon and metals, r²SCAN+rVV10's energy from the gas was off by 0.38 eV on average (70% of their mean size), and too low in 16. Against seven measured activation energies of eliminations from silanes, halodisilanes and germanes in the gas, r²SCAN+rVV10 with zero-point terms was off by 0.18 eV on average (8%), and missed our mark on the changes between like reactions (0.28 eV off, or about 100% of their mean size). On those molecules ωB97M-V (7%) and CCSD(T) (5%) met our marks. The highest step of one atom's removal didn't predict the measured activation energies of eight whole etches of Si and SiO₂, and missed our mark. Three of those, all by halogens or their atoms, had a stage for which no path to a stable product was found, and the other five were off by 0.8 eV on average (about 80%). These checks, and any counts of repeated searches, are from calculations in our DFT code, another code. The quickest 26 of 28 steps that were searched afresh in both codes had the same sort of outcome, though in one a search found only a part of the path. Their r²SCAN+rVV10 barriers and other energies differed by a mean 0.018 eV (under 2%), and by at most 0.05 eV but for two reaction energies (0.13 and 0.28 eV), whose searches probably found different products. The other 2 weren't compared. RPBE has no dispersion term, so can put a state that dispersion binds, as it does a large adsorbed molecule, far too high. The methods' agreement is therefore also counted without it. A value “on a cluster” is a hybrid's on the slab, corrected to the named method on a cluster that is cut from it, and so isn't independent of that hybrid's."}, {"for": ["to *GeH (a dimer bond)"], "about": "Plane-wave PAW DFT on slabs in VASP 6.6.1, with no zero-point terms. A learned potential proposed the structures, r²SCAN+rVV10 converged them, and any other method is a single point on those. Where 17 saddles from the same search were set against experiments, mostly for small molecules on silicon and metals, r²SCAN+rVV10's energy from the gas was off by 0.38 eV on average (70% of their mean size), and too low in 16. Against seven measured activation energies of eliminations from silanes, halodisilanes and germanes in the gas, r²SCAN+rVV10 with zero-point terms was off by 0.18 eV on average (8%), and missed our mark on the changes between like reactions (0.28 eV off, or about 100% of their mean size). On those molecules ωB97M-V (7%) and CCSD(T) (5%) met our marks. The highest step of one atom's removal didn't predict the measured activation energies of eight whole etches of Si and SiO₂, and missed our mark. Three of those, all by halogens or their atoms, had a stage for which no path to a stable product was found, and the other five were off by 0.8 eV on average (about 80%). These checks, and any counts of repeated searches, are from calculations in our DFT code, another code. The quickest 26 of 28 steps that were searched afresh in both codes had the same sort of outcome, though in one a search found only a part of the path. Their r²SCAN+rVV10 barriers and other energies differed by a mean 0.018 eV (under 2%), and by at most 0.05 eV but for two reaction energies (0.13 and 0.28 eV), whose searches probably found different products. The other 2 weren't compared. RPBE has no dispersion term, so can put a state that dispersion binds, as it does a large adsorbed molecule, far too high. The methods' agreement is therefore also counted without it."}], "members": [{"member": "to *Ge (a back bond)", "note": "Its own record lists a doubt.", "r²SCAN+rVV10": 1.43, "HSE06-D3(BJ)": 1.67, "rev-vdW-DF2": 1.37, "RPBE": 1.56, "ωB97M-V on a cluster": 1.74}, {"member": "to *GeH (a dimer bond)", "note": "Its own record lists a doubt.", "r²SCAN+rVV10": 1.54, "HSE06-D3(BJ)": 1.71, "rev-vdW-DF2": 1.46, "RPBE": 1.42}], "agreement": {"margin": 0.03, "all methods but RPBE and ωB97M-V on a cluster": {"on_each_member's_sign": {"agree": 2, "disagree": 0}, "on_each_pair's_order": {"agree": 1, "disagree": 0}}, "all methods": {"on_each_member's_sign": {"agree": 2, "disagree": 0}, "on_each_pair's_order": {"agree": 0, "disagree": 1}}, "HSE06-D3(BJ) against r²SCAN+rVV10": {"on_each_member's_sign": {"agree": 2, "disagree": 0}, "on_each_pair's_order": {"agree": 1, "disagree": 0}, "mean_difference": 0.205, "mean_absolute_difference_as_percent_of_the_mean_size": 13.8, "mean_absolute_difference_in_changes_between_members_as_percent_of_their_mean_size": 63.6}, "rev-vdW-DF2 against r²SCAN+rVV10": {"on_each_member's_sign": {"agree": 2, "disagree": 0}, "on_each_pair's_order": {"agree": 1, "disagree": 0}, "mean_difference": -0.07, "mean_absolute_difference_as_percent_of_the_mean_size": 4.7, "mean_absolute_difference_in_changes_between_members_as_percent_of_their_mean_size": 18.2}, "RPBE against r²SCAN+rVV10": {"on_each_member's_sign": {"agree": 2, "disagree": 0}, "on_each_pair's_order": {"agree": 0, "disagree": 1}, "mean_difference": 0.005, "mean_absolute_difference_as_percent_of_the_mean_size": 8.4, "mean_absolute_difference_in_changes_between_members_as_percent_of_their_mean_size": 227.3}}}, {"quantity": "the saddle's energy from the gas, in eV", "methods_and_checks": [{"for": ["to *Ge (a back bond)"], "about": "Plane-wave PAW DFT on slabs in VASP 6.6.1, with no zero-point terms. A learned potential proposed the structures, r²SCAN+rVV10 converged them, and any other method is a single point on those. Where 17 saddles from the same search were set against experiments, mostly for small molecules on silicon and metals, r²SCAN+rVV10's energy from the gas was off by 0.38 eV on average (70% of their mean size), and too low in 16. Against seven measured activation energies of eliminations from silanes, halodisilanes and germanes in the gas, r²SCAN+rVV10 with zero-point terms was off by 0.18 eV on average (8%), and missed our mark on the changes between like reactions (0.28 eV off, or about 100% of their mean size). On those molecules ωB97M-V (7%) and CCSD(T) (5%) met our marks. The highest step of one atom's removal didn't predict the measured activation energies of eight whole etches of Si and SiO₂, and missed our mark. Three of those, all by halogens or their atoms, had a stage for which no path to a stable product was found, and the other five were off by 0.8 eV on average (about 80%). These checks, and any counts of repeated searches, are from calculations in our DFT code, another code. The quickest 26 of 28 steps that were searched afresh in both codes had the same sort of outcome, though in one a search found only a part of the path. Their r²SCAN+rVV10 barriers and other energies differed by a mean 0.018 eV (under 2%), and by at most 0.05 eV but for two reaction energies (0.13 and 0.28 eV), whose searches probably found different products. The other 2 weren't compared. RPBE has no dispersion term, so can put a state that dispersion binds, as it does a large adsorbed molecule, far too high. The methods' agreement is therefore also counted without it. A value “on a cluster” is a hybrid's on the slab, corrected to the named method on a cluster that is cut from it, and so isn't independent of that hybrid's."}, {"for": ["to *GeH (a dimer bond)"], "about": "Plane-wave PAW DFT on slabs in VASP 6.6.1, with no zero-point terms. A learned potential proposed the structures, r²SCAN+rVV10 converged them, and any other method is a single point on those. Where 17 saddles from the same search were set against experiments, mostly for small molecules on silicon and metals, r²SCAN+rVV10's energy from the gas was off by 0.38 eV on average (70% of their mean size), and too low in 16. Against seven measured activation energies of eliminations from silanes, halodisilanes and germanes in the gas, r²SCAN+rVV10 with zero-point terms was off by 0.18 eV on average (8%), and missed our mark on the changes between like reactions (0.28 eV off, or about 100% of their mean size). On those molecules ωB97M-V (7%) and CCSD(T) (5%) met our marks. The highest step of one atom's removal didn't predict the measured activation energies of eight whole etches of Si and SiO₂, and missed our mark. Three of those, all by halogens or their atoms, had a stage for which no path to a stable product was found, and the other five were off by 0.8 eV on average (about 80%). These checks, and any counts of repeated searches, are from calculations in our DFT code, another code. The quickest 26 of 28 steps that were searched afresh in both codes had the same sort of outcome, though in one a search found only a part of the path. Their r²SCAN+rVV10 barriers and other energies differed by a mean 0.018 eV (under 2%), and by at most 0.05 eV but for two reaction energies (0.13 and 0.28 eV), whose searches probably found different products. The other 2 weren't compared. RPBE has no dispersion term, so can put a state that dispersion binds, as it does a large adsorbed molecule, far too high. The methods' agreement is therefore also counted without it."}], "members": [{"member": "to *Ge (a back bond)", "note": "Its own record lists a doubt.", "r²SCAN+rVV10": 0.0, "HSE06-D3(BJ)": 0.37, "rev-vdW-DF2": 0.03, "RPBE": 0.9, "ωB97M-V on a cluster": 0.45}, {"member": "to *GeH (a dimer bond)", "note": "Its own record lists a doubt.", "r²SCAN+rVV10": 0.11, "HSE06-D3(BJ)": 0.42, "rev-vdW-DF2": 0.12, "RPBE": 0.77}], "agreement": {"margin": 0.03, "all methods but RPBE and ωB97M-V on a cluster": {"on_each_member's_sign": {"agree": 1, "disagree": 0, "too_close_to_tell": 1}, "on_each_pair's_order": {"agree": 1, "disagree": 0}}, "all methods": {"on_each_member's_sign": {"agree": 1, "disagree": 0, "too_close_to_tell": 1}, "on_each_pair's_order": {"agree": 0, "disagree": 1}}, "HSE06-D3(BJ) against r²SCAN+rVV10": {"on_each_member's_sign": {"agree": 1, "disagree": 0, "too_close_to_tell": 1}, "on_each_pair's_order": {"agree": 1, "disagree": 0}, "mean_difference": 0.34, "mean_absolute_difference_as_percent_of_the_mean_size": 618.2, "mean_absolute_difference_in_changes_between_members_as_percent_of_their_mean_size": 54.5}, "rev-vdW-DF2 against r²SCAN+rVV10": {"on_each_member's_sign": {"agree": 1, "disagree": 0, "too_close_to_tell": 1}, "on_each_pair's_order": {"agree": 1, "disagree": 0}, "mean_difference": 0.02, "mean_absolute_difference_as_percent_of_the_mean_size": 36.4, "mean_absolute_difference_in_changes_between_members_as_percent_of_their_mean_size": 18.2}, "RPBE against r²SCAN+rVV10": {"on_each_member's_sign": {"agree": 1, "disagree": 0, "too_close_to_tell": 1}, "on_each_pair's_order": {"agree": 0, "disagree": 1}, "mean_difference": 0.78, "mean_absolute_difference_as_percent_of_the_mean_size": 1418.2, "mean_absolute_difference_in_changes_between_members_as_percent_of_their_mean_size": 218.2}}}, {"quantity": "the adsorption energy, in eV", "methods_and_checks": [{"for": ["to *Ge (a back bond)"], "about": "Plane-wave PAW DFT on slabs in VASP 6.6.1, with no zero-point terms. A learned potential proposed the structures, r²SCAN+rVV10 converged them, and any other method is a single point on those. Where 17 saddles from the same search were set against experiments, mostly for small molecules on silicon and metals, r²SCAN+rVV10's energy from the gas was off by 0.38 eV on average (70% of their mean size), and too low in 16. Against seven measured activation energies of eliminations from silanes, halodisilanes and germanes in the gas, r²SCAN+rVV10 with zero-point terms was off by 0.18 eV on average (8%), and missed our mark on the changes between like reactions (0.28 eV off, or about 100% of their mean size). On those molecules ωB97M-V (7%) and CCSD(T) (5%) met our marks. The highest step of one atom's removal didn't predict the measured activation energies of eight whole etches of Si and SiO₂, and missed our mark. Three of those, all by halogens or their atoms, had a stage for which no path to a stable product was found, and the other five were off by 0.8 eV on average (about 80%). These checks, and any counts of repeated searches, are from calculations in our DFT code, another code. The quickest 26 of 28 steps that were searched afresh in both codes had the same sort of outcome, though in one a search found only a part of the path. Their r²SCAN+rVV10 barriers and other energies differed by a mean 0.018 eV (under 2%), and by at most 0.05 eV but for two reaction energies (0.13 and 0.28 eV), whose searches probably found different products. The other 2 weren't compared. RPBE has no dispersion term, so can put a state that dispersion binds, as it does a large adsorbed molecule, far too high. The methods' agreement is therefore also counted without it. A value “on a cluster” is a hybrid's on the slab, corrected to the named method on a cluster that is cut from it, and so isn't independent of that hybrid's."}, {"for": ["to *GeH (a dimer bond)"], "about": "Plane-wave PAW DFT on slabs in VASP 6.6.1, with no zero-point terms. A learned potential proposed the structures, r²SCAN+rVV10 converged them, and any other method is a single point on those. Where 17 saddles from the same search were set against experiments, mostly for small molecules on silicon and metals, r²SCAN+rVV10's energy from the gas was off by 0.38 eV on average (70% of their mean size), and too low in 16. Against seven measured activation energies of eliminations from silanes, halodisilanes and germanes in the gas, r²SCAN+rVV10 with zero-point terms was off by 0.18 eV on average (8%), and missed our mark on the changes between like reactions (0.28 eV off, or about 100% of their mean size). On those molecules ωB97M-V (7%) and CCSD(T) (5%) met our marks. The highest step of one atom's removal didn't predict the measured activation energies of eight whole etches of Si and SiO₂, and missed our mark. Three of those, all by halogens or their atoms, had a stage for which no path to a stable product was found, and the other five were off by 0.8 eV on average (about 80%). These checks, and any counts of repeated searches, are from calculations in our DFT code, another code. The quickest 26 of 28 steps that were searched afresh in both codes had the same sort of outcome, though in one a search found only a part of the path. Their r²SCAN+rVV10 barriers and other energies differed by a mean 0.018 eV (under 2%), and by at most 0.05 eV but for two reaction energies (0.13 and 0.28 eV), whose searches probably found different products. The other 2 weren't compared. RPBE has no dispersion term, so can put a state that dispersion binds, as it does a large adsorbed molecule, far too high. The methods' agreement is therefore also counted without it."}], "members": [{"member": "to *Ge (a back bond)", "note": "Its own record lists a doubt.", "r²SCAN+rVV10": -1.43, "HSE06-D3(BJ)": -1.29, "rev-vdW-DF2": -1.34, "RPBE": -0.66, "ωB97M-V on a cluster": -1.29}, {"member": "to *GeH (a dimer bond)", "note": "Its own record lists a doubt.", "r²SCAN+rVV10": -1.43, "HSE06-D3(BJ)": -1.29, "rev-vdW-DF2": -1.34, "RPBE": -0.65}], "agreement": {"margin": 0.03, "all methods but RPBE and ωB97M-V on a cluster": {"on_each_member's_sign": {"agree": 2, "disagree": 0}, "on_each_pair's_order": {"agree": 0, "disagree": 0, "too_close_to_tell": 1}}, "all methods": {"on_each_member's_sign": {"agree": 2, "disagree": 0}, "on_each_pair's_order": {"agree": 0, "disagree": 0, "too_close_to_tell": 1}}, "HSE06-D3(BJ) against r²SCAN+rVV10": {"on_each_member's_sign": {"agree": 2, "disagree": 0}, "on_each_pair's_order": {"agree": 0, "disagree": 0, "too_close_to_tell": 1}, "mean_difference": 0.14, "mean_absolute_difference_as_percent_of_the_mean_size": 9.8, "mean_absolute_difference_in_changes_between_members_as_percent_of_their_mean_size": null}, "rev-vdW-DF2 against r²SCAN+rVV10": {"on_each_member's_sign": {"agree": 2, "disagree": 0}, "on_each_pair's_order": {"agree": 0, "disagree": 0, "too_close_to_tell": 1}, "mean_difference": 0.09, "mean_absolute_difference_as_percent_of_the_mean_size": 6.3, "mean_absolute_difference_in_changes_between_members_as_percent_of_their_mean_size": null}, "RPBE against r²SCAN+rVV10": {"on_each_member's_sign": {"agree": 2, "disagree": 0}, "on_each_pair's_order": {"agree": 0, "disagree": 0, "too_close_to_tell": 1}, "mean_difference": 0.775, "mean_absolute_difference_as_percent_of_the_mean_size": 54.2, "mean_absolute_difference_in_changes_between_members_as_percent_of_their_mean_size": null}}}, {"quantity": "the reaction energy, in eV", "methods_and_checks": [{"for": ["to *Ge (a back bond)"], "about": "Plane-wave PAW DFT on slabs in VASP 6.6.1, with no zero-point terms. A learned potential proposed the structures, r²SCAN+rVV10 converged them, and any other method is a single point on those. Where 17 saddles from the same search were set against experiments, mostly for small molecules on silicon and metals, r²SCAN+rVV10's energy from the gas was off by 0.38 eV on average (70% of their mean size), and too low in 16. Against seven measured activation energies of eliminations from silanes, halodisilanes and germanes in the gas, r²SCAN+rVV10 with zero-point terms was off by 0.18 eV on average (8%), and missed our mark on the changes between like reactions (0.28 eV off, or about 100% of their mean size). On those molecules ωB97M-V (7%) and CCSD(T) (5%) met our marks. The highest step of one atom's removal didn't predict the measured activation energies of eight whole etches of Si and SiO₂, and missed our mark. Three of those, all by halogens or their atoms, had a stage for which no path to a stable product was found, and the other five were off by 0.8 eV on average (about 80%). These checks, and any counts of repeated searches, are from calculations in our DFT code, another code. The quickest 26 of 28 steps that were searched afresh in both codes had the same sort of outcome, though in one a search found only a part of the path. Their r²SCAN+rVV10 barriers and other energies differed by a mean 0.018 eV (under 2%), and by at most 0.05 eV but for two reaction energies (0.13 and 0.28 eV), whose searches probably found different products. The other 2 weren't compared. RPBE has no dispersion term, so can put a state that dispersion binds, as it does a large adsorbed molecule, far too high. The methods' agreement is therefore also counted without it. A value “on a cluster” is a hybrid's on the slab, corrected to the named method on a cluster that is cut from it, and so isn't independent of that hybrid's."}, {"for": ["to *GeH (a dimer bond)"], "about": "Plane-wave PAW DFT on slabs in VASP 6.6.1, with no zero-point terms. A learned potential proposed the structures, r²SCAN+rVV10 converged them, and any other method is a single point on those. Where 17 saddles from the same search were set against experiments, mostly for small molecules on silicon and metals, r²SCAN+rVV10's energy from the gas was off by 0.38 eV on average (70% of their mean size), and too low in 16. Against seven measured activation energies of eliminations from silanes, halodisilanes and germanes in the gas, r²SCAN+rVV10 with zero-point terms was off by 0.18 eV on average (8%), and missed our mark on the changes between like reactions (0.28 eV off, or about 100% of their mean size). On those molecules ωB97M-V (7%) and CCSD(T) (5%) met our marks. The highest step of one atom's removal didn't predict the measured activation energies of eight whole etches of Si and SiO₂, and missed our mark. Three of those, all by halogens or their atoms, had a stage for which no path to a stable product was found, and the other five were off by 0.8 eV on average (about 80%). These checks, and any counts of repeated searches, are from calculations in our DFT code, another code. The quickest 26 of 28 steps that were searched afresh in both codes had the same sort of outcome, though in one a search found only a part of the path. Their r²SCAN+rVV10 barriers and other energies differed by a mean 0.018 eV (under 2%), and by at most 0.05 eV but for two reaction energies (0.13 and 0.28 eV), whose searches probably found different products. The other 2 weren't compared. RPBE has no dispersion term, so can put a state that dispersion binds, as it does a large adsorbed molecule, far too high. The methods' agreement is therefore also counted without it."}], "members": [{"member": "to *Ge (a back bond)", "note": "Its own record lists a doubt. It's to the lowest product found, which is at another bond or site than the path. The path's own is -0.74 eV in r²SCAN+rVV10.", "r²SCAN+rVV10": -0.9, "HSE06-D3(BJ)": -0.68, "rev-vdW-DF2": -0.77, "RPBE": -0.36}, {"member": "to *GeH (a dimer bond)", "note": "Its own record lists a doubt. It's to the lowest product found. The path's own is -1.42 eV in r²SCAN+rVV10.", "r²SCAN+rVV10": -1.5, "HSE06-D3(BJ)": -1.31, "rev-vdW-DF2": -1.31, "RPBE": -0.85}], "agreement": {"margin": 0.03, "all methods but RPBE": {"on_each_member's_sign": {"agree": 2, "disagree": 0}, "on_each_pair's_order": {"agree": 1, "disagree": 0}}, "all methods": {"on_each_member's_sign": {"agree": 2, "disagree": 0}, "on_each_pair's_order": {"agree": 1, "disagree": 0}}, "HSE06-D3(BJ) against r²SCAN+rVV10": {"on_each_member's_sign": {"agree": 2, "disagree": 0}, "on_each_pair's_order": {"agree": 1, "disagree": 0}, "mean_difference": 0.205, "mean_absolute_difference_as_percent_of_the_mean_size": 17.1, "mean_absolute_difference_in_changes_between_members_as_percent_of_their_mean_size": 5.0}, "rev-vdW-DF2 against r²SCAN+rVV10": {"on_each_member's_sign": {"agree": 2, "disagree": 0}, "on_each_pair's_order": {"agree": 1, "disagree": 0}, "mean_difference": 0.16, "mean_absolute_difference_as_percent_of_the_mean_size": 13.3, "mean_absolute_difference_in_changes_between_members_as_percent_of_their_mean_size": 10.0}, "RPBE against r²SCAN+rVV10": {"on_each_member's_sign": {"agree": 2, "disagree": 0}, "on_each_pair's_order": {"agree": 1, "disagree": 0}, "mean_difference": 0.595, "mean_absolute_difference_as_percent_of_the_mean_size": 49.6, "mean_absolute_difference_in_changes_between_members_as_percent_of_their_mean_size": 18.3}}}]}